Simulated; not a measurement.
{"material": "amorphous BaO on InP", "family": "amorphous insulators on silicon, germanium and other cubic channels", "design": {"channel": "InP", "host": "Ba", "guest": null, "share": 0.1, "nitrogen": 0}, "what": "one periodic stack of amorphous BaO and InP(001), with two interfaces", "formula": "Ba61In48O73P40", "method": "A stack is periodic, with two abrupt interfaces on InP(001), and has no native oxide, interlayer, hydrogen or fixed charge. Both of the channel's faces end in In. The insulator has just enough extra anions to take the electrons of the faces' cut bonds. The insulator was melted and quenched between the faces by the learned potential PET-MAD, with every mass set to 25 u, under restraints that keep the channel whole, its back bonds free of anions, the anions apart and the film unpolarised. Then r²SCAN relaxed it for up to about eight steps at one k-point, with the channel's inner planes held, and lined up the two sides by the potentials at their atoms. The insulator's edges are medians over 6 cells of the glass alone, which PET-MAD quenched and r²SCAN relaxed. They are from PBE0 with 1/ε∞ of exact exchange, in one snapshot of PET-MAD's zero-point and 300 K vibrations. The channel's edges are HSE06's at r²SCAN's lattice, with the valence edge raised as spin–orbit coupling raises r²SCAN's. The code is our DFT code, but for the channel's lattice and spin–orbit shift and the glass's ε∞, which are VASP's.", "check_against_measurements": {"summary": "This method failed its check, against internal photoemission from one group on 12 channels and photoemission from seven groups on silicon. Between channels, a change in the insulator's conduction edge over the channel's valence edge was 0.68 eV off (root mean square), where 0.5 was allowed and predicting no change gives 0.70. A change of insulator was 0.69 eV off for electrons, against 0.64, and 0.87 for holes, against 0.92. Without silica, both were about twice as far off as predicting no change. Against internal photoemission, the conduction edges of insulators other than silica lay 0.5 eV too low on silicon, on average, and 0.5 eV too high on germanium. Barriers for holes were 0.7 eV too high on average, and Al₂O₃'s and HfO₂'s on silicon 0.9 to 2.3 eV too high. Nine of the alloy channels weren't compared, SiGe among them. The channel's gap, which the barrier for electrons subtracts, is unchecked, as are the density, the permittivity and the bonds.", "properties": {}}, "caveats": ["The potential feels no long-range field, and it sets where the ions near the interface end up, and so the interface's dipole. Melting eight pairs again in r²SCAN moved their mean barriers by up to 0.7 eV, and the standard errors leave that out.", "A stack has a gap if r²SCAN gives it over 0.3 eV at its one k-point. The others are averaged in, and the mean is unsound if they are the majority.", "By our own rule, a cell is partly crystallised if its cations' strongest Bragg peak is over half a perfect crystal's. Glassy ones have 0.15 to 0.4 of it, and some lie between.", "The hybrid's gaps of these glasses can miss those of real films by about 2 eV either way. Silica's is 9.9 eV against a measured 8.9 (Afanas'ev and Stesmans, 2000)."], "this_stack": {"electron_barrier_ev": 1.551, "hole_barrier_ev": 0.816, "r2scan_gap_at_one_k_point_ev": 1.426}, "mean_of_all_stacks": {"electron_barrier_ev": 1.563, "hole_barrier_ev": 0.804, "percent_with_a_gap": 100.0}, "partly_crystallised": false, "strongest_bragg_peak_of_the_cations": 0.251, "mean_atom_of_the_channel_faces": {"bonds_to_insulator_anions": 2.0, "bonds_to_insulator_cations": 0.0, "bonds_along_the_face": 0.0, "share_with_under_four_bonds": 0.0}, "largest_force_left_ev_angstrom": 0.153, "quench_ps": 13.8, "structure_from_learned_potential": {"lattice_angstrom": [[11.81, 0.0, 0.0], [0.0, 11.81, 0.0], [0.0, 0.0, 40.295]], "sites_fractional": [["In", 0.9908, 0.9947, 0.3649], ["In", 0.2102, 0.2072, 0.3682], ["In", 0.0288, 0.5134, 0.3612], ["In", 0.2486, 0.7351, 0.362], ["In", 0.4546, 0.9673, 0.3732], ["In", 0.8029, 0.2973, 0.3697], ["In", 0.5625, 0.5454, 0.368], ["In", 0.7706, 0.7741, 0.3628], ["P", 0.1362, 0.367, 0.3292], ["P", 0.3692, 0.1164, 0.3331], ["P", 0.1252, 0.8733, 0.3299], ["P", 0.3926, 0.6191, 0.3306], ["P", 0.6397, 0.3804, 0.334], ["P", 0.8746, 0.135, 0.3308], ["P", 0.6172, 0.8853, 0.3328], ["P", 0.884, 0.6308, 0.3292], ["In", 0.0014, 0.2513, 0.2925], ["In", 0.2502, 0.9995, 0.2929], ["In", 0.0034, 0.7537, 0.2917], ["In", 0.2578, 0.5005, 0.2934], ["In", 0.5002, 0.2493, 0.2958], ["In", 0.7477, 0.0054, 0.2945], ["In", 0.5043, 0.7552, 0.2933], ["In", 0.7546, 0.5038, 0.293], ["P", 0.125, 0.125, 0.2564], ["P", 0.375, 0.375, 0.2564], ["P", 0.125, 0.625, 0.2564], ["P", 0.375, 0.875, 0.2564], ["P", 0.625, 0.125, 0.2564], ["P", 0.875, 0.375, 0.2564], ["P", 0.625, 0.625, 0.2564], ["P", 0.875, 0.875, 0.2564], ["In", 0.0, 0.0, 0.2198], ["In", 0.25, 0.25, 0.2198], ["In", 0.0, 0.5, 0.2198], ["In", 0.25, 0.75, 0.2198], ["In", 0.5, 0.0, 0.2198], ["In", 0.75, 0.25, 0.2198], ["In", 0.5, 0.5, 0.2198], ["In", 0.75, 0.75, 0.2198], ["P", 0.125, 0.375, 0.1832], ["P", 0.375, 0.125, 0.1832], ["P", 0.125, 0.875, 0.1832], ["P", 0.375, 0.625, 0.1832], ["P", 0.625, 0.375, 0.1832], ["P", 0.875, 0.125, 0.1832], ["P", 0.625, 0.875, 0.1832], ["P", 0.875, 0.625, 0.1832], ["In", 0.0, 0.25, 0.1465], ["In", 0.25, 0.0, 0.1465], ["In", 0.0, 0.75, 0.1465], ["In", 0.25, 0.5, 0.1465], ["In", 0.5, 0.25, 0.1465], ["In", 0.75, 0.0, 0.1465], ["In", 0.5, 0.75, 0.1465], ["In", 0.75, 0.5, 0.1465], ["P", 0.125, 0.125, 0.1099], ["P", 0.375, 0.375, 0.1099], ["P", 0.125, 0.625, 0.1099], ["P", 0.375, 0.875, 0.1099], ["P", 0.625, 0.125, 0.1099], ["P", 0.875, 0.375, 0.1099], ["P", 0.625, 0.625, 0.1099], ["P", 0.875, 0.875, 0.1099], ["In", 0.0005, 0.0007, 0.0748], ["In", 0.2544, 0.252, 0.072], ["In", 0.9984, 0.5011, 0.0739], ["In", 0.2483, 0.7518, 0.0738], ["In", 0.4979, 0.0037, 0.0726], ["In", 0.7498, 0.2509, 0.0734], ["In", 0.4993, 0.5015, 0.0709], ["In", 0.7449, 0.7483, 0.0729], ["P", 0.1297, 0.3856, 0.0364], ["P", 0.384, 0.1342, 0.0325], ["P", 0.1242, 0.8808, 0.0375], ["P", 0.3685, 0.6348, 0.0334], ["P", 0.6343, 0.3742, 0.0332], ["P", 0.8803, 0.1252, 0.0378], ["P", 0.6165, 0.8715, 0.0357], ["P", 0.8688, 0.6185, 0.0361], ["In", 0.0147, 0.2456, 0.0037], ["In", 0.2395, 0.0135, 0.0008], ["In", 0.9865, 0.7607, 0.0048], ["In", 0.2125, 0.5438, 0.9986], ["In", 0.5499, 0.2213, 0.9959], ["In", 0.7637, 0.9867, 0.0047], ["In", 0.4523, 0.7986, 0.998], ["In", 0.7906, 0.4647, 0.9964], ["O", 0.5379, 0.914, 0.5675], ["Ba", 0.0268, 0.8421, 0.5868], ["Ba", 0.2915, 0.119, 0.457], ["Ba", 0.9133, 0.8115, 0.7691], ["O", 0.5667, 0.4855, 0.7982], ["O", 0.2542, 0.5398, 0.6412], ["O", 0.263, 0.3696, 0.5571], ["O", 0.2494, 0.8433, 0.8724], ["O", 0.7504, 0.8081, 0.7175], ["O", 0.2827, 0.8492, 0.6838], ["O", 0.953, 0.3735, 0.8117], ["O", 0.1249, 0.2881, 0.7409], ["O", 0.2595, 0.4357, 0.8137], ["Ba", 0.7248, 0.7447, 0.9428], ["Ba", 0.6839, 0.3727, 0.6045], ["O", 0.4209, 0.2882, 0.4722], ["Ba", 0.0507, 0.4773, 0.9319], ["O", 0.8697, 0.8921, 0.3895], ["O", 0.6235, 0.8664, 0.894], ["Ba", 0.5203, 0.2719, 0.4185], ["Ba", 0.6158, 0.6304, 0.8428], ["O", 0.7902, 0.6686, 0.8027], ["Ba", 0.1525, 0.021, 0.6768], ["Ba", 0.58, 0.0823, 0.9193], ["O", 0.2886, 0.2705, 0.4087], ["Ba", 0.3227, 0.1882, 0.7543], ["Ba", 0.9712, 0.2448, 0.4407], ["O", 0.7631, 0.2129, 0.6453], ["Ba", 0.721, 0.3345, 0.8091], ["O", 0.1006, 0.2387, 0.644], ["Ba", 0.9601, 0.1171, 0.9262], ["Ba", 0.5088, 0.7258, 0.4332], ["Ba", 0.0903, 0.2624, 0.5371], ["Ba", 0.3835, 0.8668, 0.6246], ["Ba", 0.7909, 0.9693, 0.8596], ["O", 0.6738, 0.6627, 0.3921], ["Ba", 0.0051, 0.9751, 0.5029], ["Ba", 0.2804, 0.002, 0.5518], ["O", 0.5962, 0.7916, 0.4848], ["O", 0.1972, 0.5973, 0.7258], ["Ba", 0.8605, 0.6451, 0.5311], ["O", 0.9815, 0.9506, 0.8878], ["O", 0.2591, 0.4595, 0.9558], ["O", 0.4691, 0.5988, 0.5564], ["Ba", 0.5618, 0.2536, 0.6913], ["O", 0.083, 0.2818, 0.9049], ["Ba", 0.2522, 0.7844, 0.748], ["O", 0.7531, 0.2264, 0.4137], ["Ba", 0.7776, 0.6392, 0.6657], ["O", 0.7623, 0.1425, 0.8985], ["Ba", 0.2692, 0.5873, 0.581], ["O", 0.0911, 0.6536, 0.9761], ["Ba", 0.1329, 0.2742, 0.8428], ["O", 0.7242, 0.4585, 0.8625], ["O", 0.8992, 0.3048, 0.5688], ["Ba", 0.13, 0.6788, 0.6719], ["O", 0.4904, 0.5029, 0.4122], ["Ba", 0.8768, 0.573, 0.4377], ["O", 0.9355, 0.4277, 0.4798], ["Ba", 0.7409, 0.3516, 0.9151], ["O", 0.5534, 0.7236, 0.647], ["O", 0.4924, 0.0663, 0.7265], ["Ba", 0.4415, 0.3799, 0.8472], ["O", 0.9229, 0.4125, 0.3916], ["Ba", 0.473, 0.5089, 0.9443], ["Ba", 0.6169, 0.7106, 0.5868], ["Ba", 0.1011, 0.8079, 0.9183], ["O", 0.1154, 0.7351, 0.7988], ["O", 0.9667, 0.5202, 0.6694], ["Ba", 0.1025, 0.9288, 0.8324], ["Ba", 0.4553, 0.5329, 0.6678], ["O", 0.8534, 0.8408, 0.5445], ["Ba", 0.3875, 0.5031, 0.76], ["O", 0.4975, 0.3493, 0.6363], ["O", 0.126, 0.1299, 0.9773], ["O", 0.5231, 0.7164, 0.9585], ["O", 0.788, 0.5743, 0.6013], ["Ba", 0.8469, 0.9785, 0.6909], ["O", 0.5196, 0.038, 0.4152], ["Ba", 0.9132, 0.5579, 0.8423], ["Ba", 0.8512, 0.3328, 0.6917], ["Ba", 0.5745, 0.1009, 0.5961], ["O", 0.2201, 0.1004, 0.8093], ["O", 0.3589, 0.2109, 0.8787], ["O", 0.3416, 0.9066, 0.9713], ["Ba", 0.6676, 0.6166, 0.751], ["O", 0.0898, 0.1055, 0.3931], ["Ba", 0.23, 0.6369, 0.8475], ["Ba", 0.4534, 0.3837, 0.5264], ["O", 0.3721, 0.08, 0.6102], ["Ba", 0.291, 0.4758, 0.4256], ["O", 0.9049, 0.3462, 0.9736], ["O", 0.7311, 0.5302, 0.9527], ["Ba", 0.1174, 0.5439, 0.5018], ["O", 0.519, 0.2847, 0.9488], ["O", 0.0713, 0.0486, 0.5597], ["O", 0.6113, 0.2554, 0.5535], ["Ba", 0.6533, 0.0567, 0.7677], ["O", 0.8213, 0.0829, 0.4844], ["O", 0.002, 0.6912, 0.4749], ["Ba", 0.6848, 0.9391, 0.5194], ["O", 0.788, 0.1799, 0.7365], ["O", 0.6547, 0.0903, 0.9777], ["O", 0.2458, 0.8161, 0.5811], ["Ba", 0.5143, 0.8518, 0.7033], ["Ba", 0.9808, 0.4718, 0.605], ["O", 0.9925, 0.9324, 0.6445], ["O", 0.4414, 0.5836, 0.8832], ["Ba", 0.4265, 0.7975, 0.9067], ["Ba", 0.981, 0.1417, 0.7659], ["O", 0.1429, 0.6174, 0.3889], ["Ba", 0.7858, 0.2711, 0.5161], ["O", 0.3497, 0.8366, 0.3937], ["O", 0.8704, 0.8684, 0.9788], ["O", 0.6861, 0.4757, 0.6969], ["Ba", 0.3045, 0.2806, 0.6146], ["O", 0.5532, 0.1778, 0.8122], ["Ba", 0.0872, 0.4735, 0.7706], ["O", 0.8758, 0.9847, 0.802], ["O", 0.298, 0.6403, 0.4701], ["O", 0.0629, 0.6257, 0.887], ["Ba", 0.7317, 0.0204, 0.4275], ["Ba", 0.3961, 0.0595, 0.8408], ["Ba", 0.2748, 0.2468, 0.9356], ["Ba", 0.4088, 0.7598, 0.5166], ["O", 0.3895, 0.356, 0.7153], ["O", 0.0238, 0.9745, 0.726], ["O", 0.1028, 0.1648, 0.4836], ["O", 0.4637, 0.704, 0.7451], ["Ba", 0.1692, 0.387, 0.6867], ["Ba", 0.1753, 0.794, 0.4467], ["O", 0.2507, 0.9183, 0.492], ["Ba", 0.9472, 0.1423, 0.6114], ["O", 0.0474, 0.6071, 0.5588]]}, "structure_after_r2scan": {"lattice_angstrom": [[11.81, 0.0, 0.0], [0.0, 11.81, 0.0], [0.0, 0.0, 40.295]], "sites_fractional": [["In", 0.9877, 0.9899, 0.3645], ["In", 0.2038, 0.202, 0.3686], ["In", 0.0248, 0.5111, 0.3638], ["In", 0.246, 0.7295, 0.3621], ["In", 0.4488, 0.9646, 0.3733], ["In", 0.7984, 0.2936, 0.3693], ["In", 0.5547, 0.5368, 0.3679], ["In", 0.7656, 0.7676, 0.3623], ["P", 0.1321, 0.3658, 0.3302], ["P", 0.3656, 0.1144, 0.333], ["P", 0.1241, 0.8701, 0.3297], ["P", 0.3906, 0.6167, 0.3299], ["P", 0.6377, 0.3776, 0.3329], ["P", 0.8734, 0.1327, 0.3304], ["P", 0.6145, 0.8841, 0.3327], ["P", 0.8831, 0.6272, 0.3292], ["In", 0.0005, 0.2505, 0.2929], ["In", 0.2485, 0.9974, 0.293], ["In", 0.0013, 0.7513, 0.2919], ["In", 0.2547, 0.4972, 0.2939], ["In", 0.4982, 0.2472, 0.2962], ["In", 0.7459, 0.0035, 0.2948], ["In", 0.5029, 0.7536, 0.2935], ["In", 0.7532, 0.5023, 0.2932], ["P", 0.125, 0.125, 0.2564], ["P", 0.375, 0.375, 0.2564], ["P", 0.125, 0.625, 0.2564], ["P", 0.375, 0.875, 0.2564], ["P", 0.625, 0.125, 0.2564], ["P", 0.875, 0.375, 0.2564], ["P", 0.625, 0.625, 0.2564], ["P", 0.875, 0.875, 0.2564], ["In", 0.0, 0.0, 0.2198], ["In", 0.25, 0.25, 0.2198], ["In", 0.0, 0.5, 0.2198], ["In", 0.25, 0.75, 0.2198], ["In", 0.5, 0.0, 0.2198], ["In", 0.75, 0.25, 0.2198], ["In", 0.5, 0.5, 0.2198], ["In", 0.75, 0.75, 0.2198], ["P", 0.125, 0.375, 0.1832], ["P", 0.375, 0.125, 0.1832], ["P", 0.125, 0.875, 0.1832], ["P", 0.375, 0.625, 0.1832], ["P", 0.625, 0.375, 0.1832], ["P", 0.875, 0.125, 0.1832], ["P", 0.625, 0.875, 0.1832], ["P", 0.875, 0.625, 0.1832], ["In", 0.0, 0.25, 0.1465], ["In", 0.25, 0.0, 0.1465], ["In", 0.0, 0.75, 0.1465], ["In", 0.25, 0.5, 0.1465], ["In", 0.5, 0.25, 0.1465], ["In", 0.75, 0.0, 0.1465], ["In", 0.5, 0.75, 0.1465], ["In", 0.75, 0.5, 0.1465], ["P", 0.125, 0.125, 0.1099], ["P", 0.375, 0.375, 0.1099], ["P", 0.125, 0.625, 0.1099], ["P", 0.375, 0.875, 0.1099], ["P", 0.625, 0.125, 0.1099], ["P", 0.875, 0.375, 0.1099], ["P", 0.625, 0.625, 0.1099], ["P", 0.875, 0.875, 0.1099], ["In", 0.0005, 0.0003, 0.0747], ["In", 0.2551, 0.2516, 0.0718], ["In", 0.9995, 0.4999, 0.0738], ["In", 0.2485, 0.7509, 0.0736], ["In", 0.4976, 0.004, 0.0724], ["In", 0.7502, 0.2504, 0.0732], ["In", 0.5, 0.5005, 0.0706], ["In", 0.7449, 0.7481, 0.0727], ["P", 0.13, 0.3842, 0.0363], ["P", 0.3843, 0.1341, 0.0324], ["P", 0.1232, 0.8793, 0.0376], ["P", 0.3675, 0.6324, 0.0336], ["P", 0.6356, 0.3741, 0.0333], ["P", 0.8799, 0.1237, 0.0378], ["P", 0.616, 0.8713, 0.0359], ["P", 0.8689, 0.6174, 0.0366], ["In", 0.0154, 0.2426, 0.0033], ["In", 0.2391, 0.0115, 0.0011], ["In", 0.9847, 0.7599, 0.0047], ["In", 0.2105, 0.5436, 0.9981], ["In", 0.5517, 0.2215, 0.9954], ["In", 0.7622, 0.9864, 0.0041], ["In", 0.453, 0.7949, 0.9985], ["In", 0.7925, 0.4638, 0.9962], ["O", 0.5139, 0.9009, 0.5617], ["Ba", 0.0007, 0.8316, 0.5879], ["Ba", 0.2748, 0.1086, 0.4589], ["Ba", 0.8858, 0.8089, 0.7651], ["O", 0.5569, 0.468, 0.7996], ["O", 0.2327, 0.5161, 0.6422], ["O", 0.2408, 0.3565, 0.559], ["O", 0.2439, 0.8388, 0.8707], ["O", 0.7241, 0.7928, 0.7168], ["O", 0.2489, 0.8334, 0.6884], ["O", 0.9399, 0.3792, 0.8153], ["O", 0.1167, 0.2787, 0.7469], ["O", 0.2511, 0.4191, 0.8168], ["Ba", 0.723, 0.7445, 0.9419], ["Ba", 0.6682, 0.3573, 0.6071], ["O", 0.4034, 0.2946, 0.472], ["Ba", 0.0447, 0.4725, 0.9319], ["O", 0.8662, 0.8866, 0.388], ["O", 0.6165, 0.8664, 0.8952], ["Ba", 0.5141, 0.2605, 0.4198], ["Ba", 0.596, 0.6199, 0.8425], ["O", 0.7708, 0.6667, 0.8019], ["Ba", 0.1137, 0.0064, 0.6795], ["Ba", 0.5698, 0.0841, 0.9178], ["O", 0.2871, 0.2535, 0.409], ["Ba", 0.3147, 0.171, 0.7585], ["Ba", 0.9519, 0.2365, 0.4431], ["O", 0.7476, 0.1963, 0.6513], ["Ba", 0.7288, 0.3342, 0.8099], ["O", 0.0902, 0.2118, 0.6489], ["Ba", 0.9523, 0.1154, 0.9249], ["Ba", 0.4994, 0.7192, 0.4312], ["Ba", 0.0733, 0.244, 0.5402], ["Ba", 0.3522, 0.8556, 0.6321], ["Ba", 0.7806, 0.9615, 0.8602], ["O", 0.6668, 0.6563, 0.3908], ["Ba", 0.9919, 0.9635, 0.5038], ["Ba", 0.2669, 0.9775, 0.5549], ["O", 0.5838, 0.7677, 0.4837], ["O", 0.1903, 0.5734, 0.7264], ["Ba", 0.8329, 0.6321, 0.5343], ["O", 0.9711, 0.9418, 0.8887], ["O", 0.2549, 0.4595, 0.9554], ["O", 0.4439, 0.5853, 0.5558], ["Ba", 0.5462, 0.2375, 0.6915], ["O", 0.0837, 0.2765, 0.9049], ["Ba", 0.2435, 0.7602, 0.7494], ["O", 0.7423, 0.221, 0.412], ["Ba", 0.7547, 0.6374, 0.6644], ["O", 0.7578, 0.1462, 0.8944], ["Ba", 0.2455, 0.5754, 0.5823], ["O", 0.0892, 0.6536, 0.9759], ["Ba", 0.1089, 0.2679, 0.8412], ["O", 0.719, 0.4662, 0.8645], ["O", 0.882, 0.295, 0.5716], ["Ba", 0.1131, 0.6541, 0.6734], ["O", 0.4872, 0.4937, 0.4124], ["Ba", 0.8417, 0.5576, 0.4401], ["O", 0.9019, 0.412, 0.4825], ["Ba", 0.7323, 0.3521, 0.9152], ["O", 0.5276, 0.7188, 0.6476], ["O", 0.4947, 0.0493, 0.7255], ["Ba", 0.4361, 0.339, 0.8433], ["O", 0.9136, 0.4105, 0.3923], ["Ba", 0.4667, 0.5088, 0.943], ["Ba", 0.5863, 0.703, 0.587], ["Ba", 0.099, 0.8051, 0.9186], ["O", 0.0967, 0.7063, 0.7989], ["O", 0.9379, 0.513, 0.6703], ["Ba", 0.0772, 0.9048, 0.8312], ["Ba", 0.4386, 0.5159, 0.6687], ["O", 0.8357, 0.8342, 0.5432], ["Ba", 0.3749, 0.4795, 0.7617], ["O", 0.4802, 0.3332, 0.6366], ["O", 0.1251, 0.1268, 0.977], ["O", 0.5223, 0.7131, 0.9591], ["O", 0.7638, 0.568, 0.5984], ["Ba", 0.8036, 0.9758, 0.6868], ["O", 0.5155, 0.0285, 0.4157], ["Ba", 0.9039, 0.5733, 0.8425], ["Ba", 0.8282, 0.3358, 0.6957], ["Ba", 0.5551, 0.0797, 0.595], ["O", 0.1904, 0.0818, 0.8117], ["O", 0.3827, 0.173, 0.8854], ["O", 0.341, 0.903, 0.9724], ["Ba", 0.6508, 0.5979, 0.7516], ["O", 0.0814, 0.1022, 0.393], ["Ba", 0.2297, 0.6218, 0.8503], ["Ba", 0.4334, 0.3729, 0.53], ["O", 0.3572, 0.0627, 0.6101], ["Ba", 0.2935, 0.4526, 0.4336], ["O", 0.9056, 0.3434, 0.9739], ["O", 0.7403, 0.5314, 0.9524], ["Ba", 0.0882, 0.5276, 0.5028], ["O", 0.5183, 0.2873, 0.9492], ["O", 0.0544, 0.0342, 0.5611], ["O", 0.5948, 0.2437, 0.5556], ["Ba", 0.6334, 0.0663, 0.771], ["O", 0.8102, 0.0771, 0.482], ["O", 0.9791, 0.6715, 0.4724], ["Ba", 0.6673, 0.9252, 0.5163], ["O", 0.7605, 0.2188, 0.7495], ["O", 0.6564, 0.092, 0.977], ["O", 0.2214, 0.801, 0.5871], ["Ba", 0.5071, 0.8355, 0.7066], ["Ba", 0.9587, 0.465, 0.6062], ["O", 0.9512, 0.9258, 0.6445], ["O", 0.4269, 0.5939, 0.8856], ["Ba", 0.4198, 0.7998, 0.9085], ["Ba", 0.9619, 0.138, 0.767], ["O", 0.1423, 0.6148, 0.3892], ["Ba", 0.77, 0.2608, 0.5187], ["O", 0.3453, 0.8333, 0.3928], ["O", 0.8683, 0.8671, 0.9788], ["O", 0.661, 0.4727, 0.6941], ["Ba", 0.2858, 0.265, 0.6168], ["O", 0.4866, 0.1683, 0.8065], ["Ba", 0.0767, 0.4737, 0.7735], ["O", 0.8626, 0.9765, 0.8025], ["O", 0.2734, 0.6243, 0.4723], ["O", 0.0556, 0.6262, 0.8884], ["Ba", 0.7283, 0.0134, 0.4259], ["Ba", 0.3629, 0.0277, 0.8429], ["Ba", 0.2731, 0.2423, 0.9358], ["Ba", 0.3919, 0.7431, 0.5149], ["O", 0.3724, 0.3357, 0.7156], ["O", 0.9682, 0.981, 0.7244], ["O", 0.0894, 0.1598, 0.4842], ["O", 0.4497, 0.6834, 0.7481], ["Ba", 0.1616, 0.3633, 0.6911], ["Ba", 0.1522, 0.7725, 0.4466], ["O", 0.2251, 0.9076, 0.4915], ["Ba", 0.9303, 0.1337, 0.6143], ["O", 0.0247, 0.5968, 0.5593]]}, "definitions": "The barrier for holes is the channel's valence edge less the insulator's, and that for electrons is the insulator's conduction edge less the channel's. By our own rule, the glass's valence edge passes over one filled level for every 20 anions, which in oxides usually puts it 0.2 to 0.7 eV under the highest, and with nitrogen can put it further. Its conduction edge passes over up to as many empty levels that are spread over fewer than ten atoms.", "run_times": ["r²SCAN and HSE06 on the channel's crystal in our DFT code (8 atoms): 28 s on 16 vCPUs (AMD EPYC).", "melt, quench and vibrations of the glass with PET-MAD, 6 runs (88 atoms): 935 to 1,506 s each on 4 vCPUs (AMD EPYC).", "r²SCAN relaxation of the glass in our DFT code, 6 runs (88 atoms): 201 to 2,735 s each on 16 vCPUs (AMD EPYC, Intel Xeon).", "levels of the glass in our DFT code, once with HSE06 and twice with dielectric-dependent PBE0, 6 runs (88 atoms): 299 to 526 s each on 16 vCPUs (AMD EPYC, Intel Xeon).", "melt and quench of the insulator on the channel with PET-MAD, 10 runs (222 atoms): 488 to 3,494 s each on 16 vCPUs (AMD EPYC, Intel Xeon).", "r²SCAN relaxation of the stack in our DFT code, 10 runs (222 atoms): 439 to 850 s each on 16 vCPUs (AMD EPYC, Intel Xeon)."]}